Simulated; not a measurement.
{"material": "amorphous SiO₂/largely crystalline HfO₂ with an oxide layer of 75% P and 25% Ti", "family": "dipole layers between amorphous silica and largely crystalline hafnia", "design": {"dopant": "P", "codopant": "Ti", "share": 25}, "added_cations_1e14_per_cm2": {"P": 5.44, "Ti": 1.81}, "method": "Learned potentials made this structure. NEP89 quenched the two films, and PET-MAD relaxed them, and then, with every mass set to 25 u, melted the middle of the stack at 5000 K, held it at 3200 K for 4.5 ps, cooled it to 1400 K in 9 ps and then to 100 K, and relaxed it. r²SCAN at 500 eV (PAW, Γ point, dipole correction) then relaxed it for up to 12 steps, towards 0.12 eV/Å. Atoms tagged 0 stayed where the potentials put them, and those tagged 2 moved as one body. The undoped stacks' and crystalline oxides' values were calculated beforehand in the DFT code, with the same PAW files. A threshold shift is the vacuum step of a blank, which is the same stack with a layer of HfO₂, less this stack's. Each film's order is measured by the strongest Bragg peak of its outermost 12 cations, which is 1 in a perfect crystal. With only that many atoms, even a glass has a sizeable peak by chance. They are mostly atoms that are held during the melt, so either film can be less ordered nearer the layer. A cell counts only if a chain of bonds to oxygen joins the silica to the hafnia. By our own rule, a bond is within 1.25 times the sum of two covalent radii, or 3.1 Å for Ag, Cd, Hg, Tl, Pb, Bi and Po. This test wasn't applied to the blank's cells, or to those of the check against measurements. In trials with P alone, no chain of bonds joined the silica to the hafnia in 3 of 16 cells. The shift of such a cell is that of two separate faces with the oxide between them, and not of a bonded gate stack.", "check_against_measurements": "This method missed its check: for six elements, differences between mean shifts were 0.32 V off, where 0.25 was allowed and predicting no change gives 0.44. That supports a large change's direction, and not its size. The other quantities are unchecked. No measured shift was compared for P. Measured with Ti alone, in other stacks: about +0.25 V for 1 nm of its oxide (Maeng et al., Applied Physics Letters 96, 082905, 2010).", "limits": "There is no silicon channel, gate metal or fixed charge, and the layer was put at the interface by hand. The potentials have no explicit long-range electrostatics. PET-MAD's energies favour large dipoles more than r²SCAN's do, so it probably exaggerates differences between layers. The slab's free faces can set its gap. The melt's height is fixed by an assumed volume for each oxide, which the added thickness mostly repeats.", "zero_of_the_shifts": "The blank only adds HfO₂ to HfO₂, which should shift nothing, yet its vacuum step lies 0.26 ± 0.05 V from that of the stack with no layer, for an unknown cause. So the zero of these shifts is unsure by about that much, and those from the blank were mostly more negative than the measured ones.", "threshold_shift_of_all_cells_V": {"mean": -0.419, "standard_error": 0.09, "cells": 112, "mean_from_the_stack_with_no_layer": -0.178}, "r2SCAN": {"vacuum_step_hafnia_less_silica_eV": -1.501, "slab_gap_eV": 3.035, "highest_filled_state_shares": {"Si": 0.01, "O": 0.94, "Hf": 0.0, "P": 0.05, "Ti": 0.0}, "lowest_empty_state_shares": {"Si": 0.0, "O": 0.22, "Hf": 0.02, "P": 0.0, "Ti": 0.75}, "threshold_shift_V": -0.025, "largest_force_left_eV_per_angstrom": 0.107, "dopants": {"P": {"effective_coordination_number": 3.9, "oxygen_bond_angstrom": 1.537, "share_of_its_oxygens_on_Si": 0.35, "share_of_its_oxygens_on_Hf": 0.48}, "Ti": {"effective_coordination_number": 3.78, "oxygen_bond_angstrom": 1.813, "share_of_its_oxygens_on_Si": 0.38, "share_of_its_oxygens_on_Hf": 0.38}}, "strongest_Bragg_peak_of_the_outermost": {"Hf": 1.0, "Si": 0.55}, "fewest_bonds_to_cut_to_part_the_films": 4, "Si_O_Si_bridges": 43, "oxygens_on_one_Si": 11, "O_O_bonds": 0}, "structure_from_the_learned_potentials": {"cell_angstrom": [10.5, 10.5, 30.0], "elements": "Si Si O O Si O Si O Si Si O O O O O O Si O O Si O O Si O O O O O Si O O O O Si O O Si Si O O Si O Si Si O O Si Si O O O O O O Si O O O O O O O Si O O Si O Si Si O O Si O O O Hf Hf O Hf Hf O Hf Hf O O O O O O Hf O O O O O O O O O Hf Hf O O O Hf Hf O O O Hf O O O O Hf O Hf O O Hf Hf O Hf Hf Hf Hf O O O O O Hf O Hf O O O O O Hf O O O Hf P O O O O P O Ti P O O O O P O O O O P O P Ti O O O O O", "tags": "101011110001111000100001101100000001100111100011101010011100011000010001112212221112122122111221222121121112122221211122121121211122221121211122111111111111111111111111111", "positions_angstrom": [[2.39, 5.307, 15.502], [3.743, 7.962, 6.156], [10.36, 6.816, 12.81], [6.683, 7.696, 8.051], [10.351, 5.338, 13.505], [1.298, 7.821, 9.5], [7.323, 8.826, 13.545], [2.708, 5.611, 9.205], [7.82, 4.75, 7.209], [2.595, 2.684, 7.486], [5.491, 1.182, 6.323], [0.294, 2.022, 10.821], [4.726, 5.72, 12.787], [1.863, 9.162, 17.213], [5.386, 9.969, 10.632], [7.615, 5.301, 8.728], [2.109, 6.927, 8.466], [10.08, 1.79, 8.322], [6.205, 6.733, 10.478], [6.416, 6.373, 8.936], [4.412, 10.348, 8.285], [3.906, 3.559, 7.805], [4.159, 0.345, 6.748], [8.86, 9.052, 13.163], [6.918, 7.347, 13.146], [9.396, 4.462, 7.046], [4.677, 3.084, 12.768], [4.234, 1.635, 10.499], [6.806, 7.455, 6.44], [1.114, 6.364, 7.334], [6.284, 1.548, 8.819], [2.072, 2.208, 8.922], [2.573, 7.153, 5.304], [4.028, 4.717, 8.926], [5.128, 5.672, 8.273], [3.603, 4.47, 14.804], [10.473, 8.747, 9.383], [6.64, 1.864, 7.254], [7.368, 5.939, 6.184], [6.346, 4.38, 14.384], [1.046, 2.822, 12.011], [0.982, 5.288, 14.7], [10.081, 8.356, 12.33], [9.496, 8.738, 6.512], [3.752, 9.564, 5.856], [1.523, 3.654, 6.812], [4.011, 3.027, 11.289], [0.696, 1.404, 9.396], [4.617, 4.159, 10.313], [0.493, 5.216, 5.116], [7.102, 5.131, 12.149], [6.892, 3.44, 6.977], [2.455, 3.381, 11.469], [9.544, 8.254, 8.073], [1.056, 6.641, 5.742], [9.655, 8.455, 10.754], [0.608, 10.266, 9.392], [7.98, 2.888, 13.066], [3.296, 7.754, 7.721], [2.926, 1.389, 6.595], [8.011, 1.134, 6.856], [0.902, 9.277, 12.559], [4.825, 4.407, 13.714], [10.473, 7.84, 5.559], [5.292, 7.533, 5.824], [9.605, 1.288, 6.828], [10.063, 10.273, 6.446], [5.095, 0.664, 9.536], [0.107, 3.94, 6.108], [7.954, 8.522, 5.969], [10.096, 2.412, 5.72], [5.981, 6.52, 12.079], [5.86, 2.315, 21.214], [8.139, 7.697, 19.98], [1.96, 3.992, 23.067], [8.68, 0.491, 24.449], [7.304, 1.859, 19.923], [4.679, 7.496, 22.873], [3.433, 0.493, 24.458], [6.094, 2.242, 23.348], [5.922, 5.485, 21.072], [1.444, 0.671, 16.871], [4.48, 1.311, 17.43], [9.931, 3.995, 22.862], [0.788, 2.206, 21.257], [9.93, 0.494, 22.866], [4.729, 2.246, 24.825], [5.709, 9.285, 21.2], [4.679, 0.496, 22.87], [0.847, 5.743, 23.348], [2.131, 4.724, 17.029], [8.187, 3.513, 16.718], [8.906, 2.439, 20.835], [9.928, 7.494, 22.863], [1.96, 7.495, 23.068], [3.377, 2.223, 20.781], [9.978, 2.245, 24.822], [7.538, 9.244, 24.872], [7.537, 5.739, 24.877], [6.888, 9.181, 19.552], [6.094, 9.243, 23.35], [6.698, 5.44, 17.43], [10.286, 1.976, 16.546], [2.287, 2.243, 24.884], [9.978, 7.218, 20.707], [10.122, 0.66, 20.718], [3.23, 7.639, 18.767], [2.288, 9.244, 24.883], [0.416, 9.266, 21.141], [3.432, 7.493, 24.46], [7.209, 0.493, 23.057], [4.679, 4.0, 22.873], [1.959, 0.493, 23.07], [3.133, 9.204, 20.901], [0.846, 2.242, 23.352], [5.784, 0.589, 19.164], [7.086, 5.914, 19.522], [6.955, 3.702, 18.978], [9.978, 9.239, 24.823], [8.683, 7.489, 24.449], [10.376, 3.944, 20.561], [7.536, 2.24, 24.871], [4.267, 0.493, 20.7], [4.256, 7.469, 20.742], [0.846, 9.242, 23.351], [1.738, 9.137, 19.357], [7.21, 3.993, 23.058], [3.273, 0.774, 16.037], [2.556, 2.43, 17.739], [3.392, 0.152, 18.753], [7.206, 7.491, 23.065], [3.432, 3.993, 24.459], [9.978, 5.74, 24.82], [8.682, 3.99, 24.447], [0.641, 5.702, 21.304], [0.6, 0.318, 18.907], [4.729, 5.744, 24.834], [8.216, 0.001, 20.323], [2.286, 5.744, 24.879], [4.21, 4.025, 20.857], [0.508, 7.617, 19.148], [8.894, 5.388, 20.232], [4.731, 9.245, 24.829], [6.092, 5.74, 23.356], [6.805, 3.923, 17.412], [3.339, 5.777, 21.031], [3.719, 10.183, 12.669], [5.722, 7.456, 19.327], [1.052, 10.389, 15.058], [2.559, 3.884, 18.265], [1.398, 1.687, 13.117], [3.299, 8.061, 17.031], [7.6, 4.27, 13.342], [9.904, 3.444, 18.538], [5.689, 3.029, 16.936], [2.852, 6.82, 15.808], [4.002, 4.164, 18.731], [4.945, 9.492, 12.069], [4.786, 7.999, 12.031], [1.657, 4.15, 19.435], [7.187, 9.025, 15.157], [5.949, 0.374, 16.336], [6.314, 9.406, 16.365], [7.189, 9.079, 17.558], [9.262, 2.558, 17.499], [1.859, 10.488, 13.503], [0.226, 4.117, 12.513], [8.357, 1.501, 18.111], [5.007, 8.582, 16.408], [6.222, 9.875, 12.921], [8.81, 5.085, 14.042]]}, "structure_after_r2SCAN": {"cell_angstrom": [10.5, 10.5, 30.0], "elements": "Si Si O O Si O Si O Si Si O O O O O O Si O O Si O O Si O O O O O Si O O O O Si O O Si Si O O Si O Si Si O O Si Si O O O O O O Si O O O O O O O Si O O Si O Si Si O O Si O O O Hf Hf O Hf Hf O Hf Hf O O O O O O Hf O O O O O O O O O Hf Hf O O O Hf Hf O O O Hf O O O O Hf O Hf O O Hf Hf O Hf Hf Hf Hf O O O O O Hf O Hf O O O O O Hf O O O Hf P O O O O P O Ti P O O O O P O O O O P O P Ti O O O O O", "tags": "101011110001111000100001101100000001100111100011101010011100011000010001112212221112122122111221222121121112122221211122121121211122221121211122111111111111111111111111111", "positions_angstrom": [[2.544, 5.223, 15.443], [3.743, 7.962, 6.156], [10.487, 6.789, 12.803], [6.683, 7.696, 8.051], [10.469, 5.307, 13.492], [1.318, 7.83, 9.496], [7.529, 8.808, 13.467], [2.708, 5.608, 9.209], [7.82, 4.75, 7.209], [2.595, 2.684, 7.486], [5.491, 1.182, 6.323], [0.326, 1.986, 10.828], [4.866, 5.716, 12.816], [2.185, 9.022, 17.136], [5.5, 9.964, 10.62], [7.615, 5.301, 8.728], [2.109, 6.927, 8.466], [10.08, 1.79, 8.322], [6.233, 6.727, 10.473], [6.416, 6.373, 8.936], [4.412, 10.348, 8.285], [3.906, 3.559, 7.805], [4.159, 0.345, 6.748], [9.062, 9.087, 13.12], [7.14, 7.338, 13.032], [9.396, 4.462, 7.046], [4.781, 3.054, 12.701], [4.236, 1.589, 10.485], [6.806, 7.455, 6.44], [1.114, 6.364, 7.334], [6.284, 1.548, 8.819], [2.072, 2.208, 8.922], [2.573, 7.153, 5.304], [4.028, 4.717, 8.926], [5.128, 5.672, 8.273], [3.731, 4.357, 14.745], [10.488, 8.742, 9.366], [6.64, 1.864, 7.254], [7.368, 5.939, 6.184], [6.484, 4.303, 14.323], [1.111, 2.785, 11.996], [1.11, 5.228, 14.684], [10.229, 8.319, 12.282], [9.496, 8.738, 6.512], [3.752, 9.564, 5.856], [1.523, 3.654, 6.812], [4.06, 2.998, 11.254], [0.703, 1.395, 9.385], [4.65, 4.141, 10.289], [0.493, 5.216, 5.116], [7.206, 5.102, 12.1], [6.892, 3.44, 6.977], [2.511, 3.355, 11.446], [9.544, 8.254, 8.073], [1.056, 6.641, 5.742], [9.702, 8.411, 10.742], [0.616, 10.259, 9.365], [8.128, 2.87, 12.965], [3.296, 7.754, 7.721], [2.926, 1.389, 6.595], [8.011, 1.134, 6.856], [1.083, 9.204, 12.442], [4.959, 4.352, 13.667], [10.473, 7.84, 5.559], [5.292, 7.533, 5.824], [9.605, 1.288, 6.828], [10.063, 10.273, 6.446], [5.122, 0.642, 9.53], [0.107, 3.94, 6.108], [7.954, 8.522, 5.969], [10.096, 2.412, 5.72], [6.105, 6.506, 12.073], [6.251, 2.088, 21.127], [8.532, 7.506, 19.87], [2.355, 3.774, 22.97], [9.075, 0.273, 24.352], [7.675, 1.66, 19.805], [5.073, 7.278, 22.776], [3.828, 0.275, 24.361], [6.489, 2.024, 23.251], [6.348, 5.254, 20.977], [1.772, 0.522, 16.791], [4.792, 1.188, 17.364], [10.326, 3.777, 22.766], [1.158, 1.996, 21.159], [10.324, 0.276, 22.77], [5.124, 2.028, 24.728], [6.087, 9.073, 21.113], [5.074, 0.278, 22.774], [1.242, 5.525, 23.252], [2.373, 4.647, 16.983], [8.522, 3.341, 16.609], [9.267, 2.226, 20.74], [10.323, 7.276, 22.767], [2.354, 7.277, 22.972], [3.778, 2.058, 20.667], [10.372, 2.027, 24.726], [7.932, 9.026, 24.776], [7.932, 5.521, 24.781], [7.264, 8.98, 19.468], [6.489, 9.025, 23.254], [7.075, 5.277, 17.335], [10.617, 1.82, 16.425], [2.681, 2.025, 24.787], [10.369, 7.01, 20.608], [10.482, 0.455, 20.635], [3.623, 7.52, 18.657], [2.682, 9.026, 24.786], [0.795, 9.06, 21.048], [3.826, 7.275, 24.363], [7.604, 0.275, 22.96], [5.074, 3.782, 22.776], [2.354, 0.275, 22.973], [3.502, 9.024, 20.816], [1.241, 2.025, 23.255], [6.143, 0.384, 19.089], [7.477, 5.732, 19.424], [7.286, 3.506, 18.872], [10.373, 9.021, 24.726], [9.078, 7.271, 24.353], [10.732, 3.74, 20.469], [7.931, 2.022, 24.775], [4.647, 0.317, 20.618], [4.63, 7.301, 20.646], [1.24, 9.024, 23.255], [2.095, 8.962, 19.272], [7.604, 3.775, 22.961], [3.608, 0.604, 15.988], [2.856, 2.32, 17.597], [3.724, 0.03, 18.682], [7.601, 7.273, 22.968], [3.826, 3.775, 24.362], [10.373, 5.522, 24.723], [9.077, 3.772, 24.351], [1.014, 5.49, 21.216], [0.94, 0.139, 18.823], [5.124, 5.526, 24.738], [8.586, -0.192, 20.209], [2.681, 5.526, 24.782], [4.63, 3.85, 20.748], [0.923, 7.4, 19.062], [9.278, 5.197, 20.127], [5.126, 9.027, 24.732], [6.487, 5.522, 23.259], [7.146, 3.76, 17.309], [3.748, 5.59, 20.932], [3.897, 10.207, 12.664], [6.098, 7.25, 19.249], [1.366, 10.249, 14.978], [2.866, 3.757, 18.162], [1.5, 1.649, 13.093], [3.604, 7.922, 16.916], [7.73, 4.238, 13.274], [10.229, 3.249, 18.442], [6.019, 2.895, 16.82], [3.059, 6.73, 15.68], [4.316, 4.021, 18.611], [5.106, 9.49, 12.068], [4.922, 8.004, 12.077], [1.983, 3.972, 19.353], [7.462, 8.915, 15.081], [6.26, 0.229, 16.307], [6.615, 9.263, 16.305], [7.505, 8.89, 17.473], [9.591, 2.383, 17.385], [2.023, 10.44, 13.377], [0.314, 4.096, 12.486], [8.686, 1.314, 17.979], [5.317, 8.43, 16.318], [6.403, 9.862, 12.89], [8.918, 5.059, 14.002]]}, "notes_on_the_results": {"note": "This is one small cell. Its step scatters from cell to cell by 0.6 to 1.2 V, depending on the layer, so only the mean of many is a prediction. A state's shares are as the DFT code divides it among the atoms, and another division would give other shares. In 32 of the 112 cells in the mean, cutting 3 bonds or fewer would part the two films. The other 80 have a mean shift of −0.44 ± 0.11 V."}, "run_times": ["melt and quench of 2 cells with the learned potential PET-MAD, 64 runs (171 atoms): 2,286 to 6,537 s each on 4 vCPUs (AMD EPYC, Intel Xeon).", "r²SCAN relaxation, 127 runs (171 atoms): 95 to 1,172 s each on 16 vCPUs (AMD EPYC, Intel Xeon).", "HSE06 single point, 3 runs (171 atoms): 509 to 821 s each on 16 vCPUs (AMD EPYC, Intel Xeon)."]}